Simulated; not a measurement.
{"formula": "RbCr3O5", "space_group": "C2/m", "property": "orbital make-up of the electronic states", "method": {"name": "r²SCAN+U (U = 1 eV on Cr), with Löwdin's projections of the states", "program": "our DFT code", "known_error": "In our tests on eleven compounds of Cr to Ni, VASP's U, which acts on other orbitals than our DFT code's, gave the d states 1 to 9 points more of the valence edge, in one made the lowest empty state another band's, and moved the d states' centre up by up to 0.4 eV and the anion's p down by up to 0.6 in the five where those were compared, while another choice of orbitals often changes a share by 10 to 60% of itself."}, "notes": ["Our DFT code projects the states on free atoms' orbitals, made orthogonal by Löwdin's method, and our own script averages over energy, so counts and shares are approximate.", "A shell's centre is the mean energy of the middle 80% of its filled states, over all its element's atoms, and its marks are the means around their 10% and 90% points. Its count includes its share of the bonds, so a formally empty shell has one too.", "What a shell has below the lowest energy that is counted, as in the 2s bands of N, O and F, is left out, so its count can be short.", "Energies are from the valence-band top, and states are counted down to −12 eV, or −17 for Rb 4p. A shell may have gaps between its marks, so its centre is a mean and needn't be a level. Weight in a distant band can pull a mark far out, and the centre too.", "The U lowers the filled states of the shell that it acts on and raises the empty ones, so these figures depend on its size.", "The shares of the highest filled and the lowest empty state are means over any states that are degenerate with them. Those within 0.3 eV can differ, since a flatter band nearby can outweigh that state.", "The rest of the states lies in shells that aren't named, such as most elements' outer s, or in no orbital, as between the atoms. Most metals' empty p shells aren't projected on, so their neighbours' counts and shares take in part of that weight.", "These states are calculated without spin–orbit coupling, which would split Rb 4p.", "The remaining notes are on the crystal's structure and ground state.", "In our tests on oxides, the gap in r²SCAN with a U missed measured ones by 0.5 eV on average, and was about as often too wide as too narrow.", "r²SCAN+U can choose the wrong magnetic order, or give one to a crystal that really has none."], "caution": "The crystal's structure or ground state is in some doubt; see the notes after the results.", "structure": {"cell": {"a": 16.671, "b": 2.997, "c": 10.117, "beta": 123.45}, "sites": [["Rb", "4i", 0.2457, 0, 0.3273], ["Cr", "2a", 0, 0, 0], ["Cr", "2c", 0, 0, 0.5], ["Cr", "4i", 0.3376, 0, 0.1092], ["Cr", "4i", 0.4778, 0, 0.7259], ["O", "4i", 0.0708, 0, 0.8856], ["O", "4i", 0.0888, 0, 0.4185], ["O", "4i", 0.2352, 0, 0.8847], ["O", "4i", 0.4237, 0, 0.8523], ["O", "4i", 0.433, 0, 0.3479]], "relaxed_in": "r²SCAN+U (U = 1 eV on Cr)", "starting_structure": "a guess, made by putting other elements into another crystal's structure, and relaxing or resizing it with learned potentials"}, "values": {"filled_shells": {"Rb 4p": {"electrons_per_atom": 5.9, "centre_eV": -10.46, "lower_mark_eV": -11.5, "upper_mark_eV": -9.4}, "Cr 3d": {"electrons_per_atom": 4.1, "centre_eV": -2.48, "lower_mark_eV": -5.5, "upper_mark_eV": -0.4}, "O 2p": {"electrons_per_atom": 5.0, "centre_eV": -3.68, "lower_mark_eV": -5.7, "upper_mark_eV": -1.4}}, "shares_within_0.3_eV_of_the_valence_band_top_percent": {"Cr 3d": 57, "O 2p": 38, "the rest": 4}, "shares_within_0.3_eV_of_the_conduction_band_bottom_percent": {"Cr 3d": 74, "O 2p": 13, "the rest": 13}, "shares_of_the_highest_filled_state_percent": {"Cr 3d": 53, "O 2p": 43, "the rest": 4}, "shares_of_the_lowest_empty_state_percent": {"Cr 3d": 76, "O 2p": 10, "the rest": 14}, "other_spins_edge_below_the_valence_band_top_eV": 0.05, "other_spins_edge_above_the_conduction_band_bottom_eV": 0.39, "top_and_bottom_have_opposite_spins": true}, "ground_state": {"method": "r²SCAN+U", "program": "our DFT code", "energy_above_hull_meV_per_atom": 0, "magnetic_order": "ferrimagnetic"}, "notes_on_the_results": {"notes": ["The highest energy at which Rb 4p holds most of the states is −9.01 eV, and the next band begins 2.10 eV above that.", "The remaining notes are on the crystal's structure and ground state.", "The lowest calculated mixture of competing phases rests on the fitted energy of Cr, with which that metal's compounds are usually off by 0.1 eV for each of its atoms, and seldom by over 0.3. Alloys and other metal-rich compounds of Cr are left out in r²SCAN+U, and one of them might lower the mixture."]}, "run_times": {"this_property": ["Our DFT code, r²SCAN+U single point with density of states (18 atoms, 9×9×9 k-mesh, 19×19×19 k-mesh for the density of states, spin-polarised): 16 min on 16 vCPUs (Intel Xeon)."]}}